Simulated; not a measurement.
{"formula": "CaPtIn2", "space_group": "Cmcm", "property": "Raman spectrum", "method": {"name": "harmonic modes at Γ, from force constants by perturbation theory in r²SCAN", "program": "The DFT code, with our own scripts for the modes and their symmetries", "known_error": "In our tests on 8 metals, half of 23 measured Raman lines were met within 2.1%, but three were 13 to 15% off."}, "notes": ["The lines' areas aren't calculated.", "The k-points can move a metal's low modes far: in our tests a denser mesh raised one by half in one metal, and made a large imaginary one real in another.", "The values leave out spin–orbit coupling."], "caution": "Some of these results are doubtful; see the notes after them.", "structure": {"cell": {"a": 4.425, "b": 10.468, "c": 7.831}, "sites": [["Ca", "4c", 0, 0.0669, 0.25], ["Pt", "4c", 0, 0.783, 0.25], ["In", "8f", 0, 0.3554, 0.0521]], "relaxed_in": "r²SCAN", "starting_structure": "a calculated one from the Materials Project"}, "values": {"lines_allowed_by_symmetry": 12, "strongest_line_cm-1": null, "strongest_line_percent_of_area": null, "strongest_line_efficiency_1e-9_per_cm_per_sr": null, "total_efficiency_1e-9_per_cm_per_sr": null, "lines": [{"frequency_cm-1": 69, "symmetry": "B1g", "kinetic_energy_and_motion": "Pt 75%, In 25%"}, {"frequency_cm-1": 75, "symmetry": "Ag", "kinetic_energy_and_motion": "Pt 88%"}, {"frequency_cm-1": 88, "symmetry": "B3g", "kinetic_energy_and_motion": "Pt 54%, In 42%"}, {"frequency_cm-1": 104, "symmetry": "B3g", "kinetic_energy_and_motion": "In 81%"}, {"frequency_cm-1": 118, "symmetry": "Ag", "kinetic_energy_and_motion": "In 83%"}, {"frequency_cm-1": 125, "symmetry": "B2g", "kinetic_energy_and_motion": "In 100%"}, {"frequency_cm-1": 134, "symmetry": "B1g", "kinetic_energy_and_motion": "In 48%, Ca 39%"}, {"frequency_cm-1": 141, "symmetry": "B3g", "kinetic_energy_and_motion": "In 66%, Pt 33%"}, {"frequency_cm-1": 150, "symmetry": "Ag", "kinetic_energy_and_motion": "In 95%"}, {"frequency_cm-1": 161, "symmetry": "B3g", "kinetic_energy_and_motion": "Ca 86%"}, {"frequency_cm-1": 162, "symmetry": "B1g", "kinetic_energy_and_motion": "Ca 61%, In 27%"}, {"frequency_cm-1": 195, "symmetry": "Ag", "kinetic_energy_and_motion": "Ca 80%, In 16%"}], "optical_modes_by_where_symmetry_allows_them": {"Raman": "4Ag + 3B1g + B2g + 4B3g", "infrared": "3B1u + 3B2u + 2B3u", "neither Raman nor infrared": "Au"}}, "ground_state": {"method": "r²SCAN", "program": "dft", "energy_above_hull_meV_per_atom": 0, "magnetic_order": "none"}, "notes_on_the_results": {"notes": ["In r²SCAN the crystal has no gap, so any laser would be in resonance.", "A separate calculation of its harmonic spectrum, by frozen waves, found no imaginary mode at its own wavevectors."]}, "run_times": {"this_property": ["r²SCAN DFPT Γ-point phonons with their ground state (8 atoms, 540 k-points): 8.9 min on 16 vCPUs (AMD EPYC)."]}}